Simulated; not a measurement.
{"formula": "Al5O6(BO3)", "space_group": "Cmc2_1", "property": "phonon spectrum", "method": {"name": "harmonic phonons by finite displacements in r²SCAN", "program": "The DFT code for the forces and phonopy 4.13 for the interpolation, with our own scripts for the force constants and sums", "known_error": "In our tests of r²SCAN on insulators without moments, the highest optical frequency at Γ, without any longitudinal shift, was typically 1.3% from the measured one (91 crystals) and the entropy at 298 K 1.2% (62), with nine in ten within about 6 and 4%, but one soft polar mode was 30% too low."}, "notes": ["The force constants are from frozen waves at 6 distinct wavevectors, on a superlattice that is at least 11 Å across.", "The LO–TO splitting is from Born charges and ε∞ found by perturbation theory with r²SCAN.", "The optical frequencies at Γ are without the shift of the longitudinal modes.", "The sums over the modes are given whether or not the crystal survives to each temperature, and leave out anharmonicity and thermal expansion.", "An instability between the calculated wavevectors could be missed, as could a weak one to a uniform strain.", "The Debye temperature is that of a Debye spectrum with the same mean frequency, and can lie far from the usual one, which rests on the sound waves.", "The dispersion's lines are in the reciprocal axes of the conventional cell, and run from Γ up to the wave that doubles the primitive cell. A point with * is interpolated, which is least sure for the lowest branches, and can make a real mode imaginary. At ζ = 0 the longitudinal modes have their shift for that direction.", "Wavevectors q are in the reciprocal axes of the conventional cell. After ≡ comes the shortest equivalent one.", "The remaining notes are on the crystal's structure and ground state.", "The gap in r²SCAN is typically 20 to 30% too narrow, by our tests."], "values": {"has_imaginary_modes": false, "highest_frequency_cm-1": 1440, "optical_frequencies_at_gamma_cm-1": [122, 135, 181, 187, 189, 200, 205, 210, 225, 243, 244, 249, 249, 251, 270, 274, 277, 284, 297, 309, 317, 323, 330, 338, 352, 354, 358, 361, 367, 382, 384, 391, 426, 430, 431, 435, 447, 458, 466, 469, 475, 499, 507, 508, 515, 520, 525, 546, 550, 573, 588, 590, 596, 598, 598, 603, 626, 633, 655, 668, 674, 679, 683, 694, 697, 720, 726, 727, 742, 772, 772, 790, 802, 861, 879, 880, 891, 893, 901, 901, 940, 1020, 1021, 1279, 1282, 1340, 1410], "highest_longitudinal_frequency_at_gamma_cm-1": 1440, "frequencies_at_zone_boundary_cm-1": {"q = (1, 0, 1/2) ≡ (0, 1, 1/2)": [87, 87, 134, 134, 173, 173, 174, 174, 204, 204, 206, 206, 247, 247, 253, 253, 266, 266, 282, 282, 283, 283, 316, 316, 317, 317, 341, 341, 344, 344, 368, 368, 370, 370, 406, 406, 429, 429, 440, 440, 456, 456, 468, 468, 505, 505, 511, 511, 536, 536, 571, 571, 576, 576, 597, 597, 598, 598, 632, 632, 644, 644, 678, 678, 684, 684, 698, 698, 724, 724, 736, 736, 772, 772, 837, 837, 869, 869, 879, 879, 901, 901, 934, 934, 1022, 1022, 1280, 1280, 1395, 1395], "q = (1, 0, 0) ≡ (0, 1, 0)": [101, 107, 110, 120, 142, 151, 170, 193, 194, 197, 211, 225, 232, 233, 244, 257, 278, 278, 279, 280, 288, 297, 310, 317, 319, 333, 334, 341, 348, 351, 362, 367, 371, 371, 382, 406, 409, 438, 450, 450, 465, 469, 476, 481, 484, 504, 506, 516, 530, 548, 566, 571, 573, 579, 596, 599, 603, 610, 618, 624, 636, 655, 666, 679, 679, 693, 695, 696, 718, 729, 736, 739, 765, 780, 811, 857, 878, 879, 880, 886, 898, 915, 916, 943, 1021, 1022, 1279, 1282, 1342, 1439], "q = (0, 0, 1/2)": [110, 110, 122, 122, 145, 145, 175, 175, 190, 190, 214, 214, 214, 214, 260, 260, 267, 267, 287, 287, 300, 300, 310, 310, 312, 312, 348, 348, 352, 352, 371, 371, 391, 391, 403, 403, 433, 433, 444, 444, 457, 457, 480, 480, 496, 496, 507, 507, 544, 544, 559, 559, 578, 578, 595, 595, 602, 602, 630, 630, 651, 651, 672, 672, 680, 680, 709, 709, 734, 734, 747, 747, 760, 760, 805, 805, 869, 869, 879, 879, 903, 903, 946, 946, 1021, 1021, 1280, 1280, 1395, 1395], "q = (1/2, 1/2, 0)": [115, 134, 141, 142, 158, 174, 177, 186, 202, 215, 222, 228, 233, 235, 269, 277, 282, 286, 294, 298, 303, 310, 314, 324, 332, 346, 346, 354, 355, 371, 375, 377, 391, 407, 414, 420, 422, 431, 446, 452, 456, 465, 477, 477, 483, 491, 506, 507, 518, 527, 538, 547, 552, 564, 570, 572, 578, 586, 614, 620, 633, 642, 660, 689, 690, 690, 698, 703, 721, 729, 746, 751, 764, 767, 794, 820, 861, 867, 883, 888, 905, 908, 940, 953, 1026, 1031, 1306, 1335, 1353, 1396], "q = (1/2, 1/2, 1/2)": [137, 137, 152, 152, 169, 169, 192, 192, 213, 213, 224, 224, 245, 245, 258, 258, 271, 271, 291, 291, 295, 295, 317, 317, 338, 338, 354, 354, 374, 374, 391, 391, 405, 405, 410, 410, 427, 427, 439, 439, 460, 460, 465, 465, 484, 484, 508, 508, 522, 522, 541, 541, 559, 559, 575, 575, 584, 584, 619, 619, 639, 639, 677, 677, 690, 690, 698, 698, 731, 731, 752, 752, 762, 762, 802, 802, 863, 863, 885, 885, 913, 913, 941, 941, 1027, 1027, 1325, 1325, 1370, 1370]}, "dispersion_cm-1": {"(ζ, 0, 0)": {"ζ = 0": [0, 0, 0, 122, 135, 181, 187, 189, 200, 205, 210, 225, 243, 244, 249, 249, 251, 270, 274, 278, 284, 297, 309, 317, 323, 330, 338, 352, 354, 358, 361, 367, 382, 384, 391, 426, 430, 431, 435, 449, 458, 466, 472, 475, 507, 508, 515, 518, 520, 525, 546, 550, 573, 588, 592, 596, 598, 603, 625, 633, 655, 668, 669, 679, 683, 694, 697, 718, 720, 726, 737, 742, 771, 772, 790, 802, 861, 879, 891, 893, 901, 901, 940, 946, 1020, 1021, 1279, 1340, 1354, 1410], "ζ = 1/2*": [115, 133, 145, 148, 157, 162, 179, 188, 200, 212, 221, 234, 234, 237, 265, 275, 283, 289, 292, 298, 301, 308, 323, 326, 331, 339, 346, 348, 354, 367, 384, 391, 399, 399, 409, 421, 422, 430, 436, 447, 461, 467, 477, 483, 484, 497, 499, 510, 515, 527, 534, 546, 557, 557, 571, 575, 581, 585, 617, 620, 622, 643, 668, 688, 689, 691, 697, 703, 725, 727, 741, 760, 761, 768, 785, 824, 862, 867, 883, 887, 906, 906, 946, 949, 1026, 1031, 1305, 1335, 1354, 1396], "ζ = 1": [101, 107, 110, 120, 142, 151, 170, 193, 194, 197, 211, 225, 232, 233, 244, 257, 278, 278, 279, 280, 288, 297, 310, 317, 319, 333, 334, 341, 348, 351, 362, 367, 371, 371, 382, 406, 409, 438, 450, 450, 465, 469, 476, 481, 484, 504, 506, 516, 530, 548, 566, 571, 573, 579, 596, 599, 603, 610, 618, 624, 636, 655, 666, 679, 679, 693, 695, 696, 718, 729, 736, 739, 765, 780, 811, 857, 878, 879, 880, 886, 898, 915, 916, 943, 1021, 1022, 1279, 1282, 1342, 1439]}, "(0, ζ, 0)": {"ζ = 0": [0, 0, 0, 122, 149, 181, 189, 191, 200, 205, 210, 225, 243, 248, 249, 249, 251, 273, 274, 277, 284, 302, 309, 317, 323, 330, 338, 352, 354, 358, 363, 367, 382, 384, 391, 429, 431, 431, 435, 447, 459, 466, 469, 475, 499, 507, 508, 518, 525, 544, 546, 573, 588, 590, 594, 596, 598, 598, 603, 626, 633, 655, 668, 674, 683, 685, 697, 698, 720, 727, 733, 742, 771, 778, 802, 861, 879, 880, 891, 893, 900, 901, 920, 941, 1020, 1022, 1279, 1282, 1340, 1440], "ζ = 1/2*": [58, 58, 94, 127, 150, 161, 174, 190, 198, 201, 210, 227, 231, 244, 245, 258, 261, 275, 277, 278, 296, 301, 306, 319, 320, 334, 335, 342, 349, 358, 361, 363, 377, 385, 397, 402, 416, 429, 447, 455, 457, 468, 475, 489, 492, 493, 512, 514, 534, 537, 558, 571, 581, 586, 590, 596, 601, 609, 615, 625, 635, 651, 669, 672, 685, 689, 691, 700, 720, 728, 734, 740, 763, 787, 803, 858, 879, 880, 883, 892, 898, 908, 920, 942, 1021, 1022, 1279, 1282, 1341, 1439], "ζ = 1": [101, 107, 110, 120, 142, 151, 170, 193, 194, 197, 211, 225, 232, 233, 244, 257, 278, 278, 279, 280, 288, 297, 310, 317, 319, 333, 334, 341, 348, 351, 362, 367, 371, 371, 382, 406, 409, 438, 450, 450, 465, 469, 476, 481, 484, 504, 506, 516, 530, 548, 566, 571, 573, 579, 596, 599, 603, 610, 618, 624, 636, 655, 666, 679, 679, 693, 695, 696, 718, 729, 736, 739, 765, 780, 811, 857, 878, 879, 880, 886, 898, 915, 916, 943, 1021, 1022, 1279, 1282, 1342, 1439]}, "(0, 0, ζ)": {"ζ = 0": [0, 0, 0, 122, 135, 181, 187, 189, 205, 205, 210, 225, 243, 244, 249, 250, 251, 270, 274, 277, 286, 297, 309, 317, 323, 330, 347, 354, 358, 361, 362, 374, 384, 384, 391, 426, 430, 433, 435, 447, 458, 468, 469, 475, 499, 508, 515, 520, 522, 535, 550, 573, 578, 588, 590, 596, 598, 598, 626, 633, 649, 655, 674, 679, 683, 686, 694, 702, 726, 727, 742, 751, 772, 772, 790, 813, 861, 879, 880, 891, 893, 901, 940, 954, 1020, 1021, 1279, 1282, 1378, 1410], "ζ = 1/4*": [58, 63, 98, 127, 145, 166, 180, 183, 184, 190, 210, 218, 222, 242, 257, 262, 264, 270, 277, 290, 290, 298, 308, 312, 315, 332, 336, 352, 355, 361, 364, 374, 383, 390, 398, 407, 433, 435, 439, 442, 462, 468, 474, 478, 497, 503, 505, 517, 530, 541, 554, 570, 574, 585, 590, 598, 598, 601, 627, 632, 647, 655, 673, 676, 679, 683, 701, 710, 729, 733, 739, 750, 767, 767, 796, 810, 862, 879, 880, 883, 896, 905, 941, 951, 1021, 1021, 1279, 1281, 1383, 1406], "ζ = 1/2": [110, 110, 122, 122, 145, 145, 175, 175, 190, 190, 214, 214, 214, 214, 260, 260, 267, 267, 287, 287, 300, 300, 310, 310, 312, 312, 348, 348, 352, 352, 371, 371, 391, 391, 403, 403, 433, 433, 444, 444, 457, 457, 480, 480, 496, 496, 507, 507, 544, 544, 559, 559, 578, 578, 595, 595, 602, 602, 630, 630, 651, 651, 672, 672, 680, 680, 709, 709, 734, 734, 747, 747, 760, 760, 805, 805, 869, 869, 879, 879, 903, 903, 946, 946, 1021, 1021, 1280, 1280, 1395, 1395]}}, "density_of_states": {"bin_width_cm-1": 100, "percent_of_modes": [1, 9, 14, 14, 13, 12, 11, 8, 6, 4, 2, 0, 1, 3, 1]}, "mean_frequency_cm-1": 538, "mean_frequency_by_element_cm-1": {"Al": 456, "B": 928, "O": 540}, "debye_temperature_of_the_mean_frequency_K": 1032, "widest_gap_cm-1": 248, "branch_groups": [{"branches": 84, "range_cm-1": [0, 954], "kinetic_energy_percent": {"O": 61, "Al": 36}}, {"branches": 2, "range_cm-1": [1020, 1031], "kinetic_energy_percent": {"O": 96}}, {"branches": 4, "range_cm-1": [1279, 1440], "kinetic_energy_percent": {"B": 71, "O": 29}}], "zero_point_energy_meV_per_atom": 100.1, "vibrational_free_energy_meV_per_atom": {"50 K": 100, "100 K": 100, "200 K": 95, "298 K": 86, "600 K": 28, "1000 K": -99}, "vibrational_entropy_J_per_K_mol_atoms": {"50 K": 0.3, "100 K": 1.7, "200 K": 6.5, "298 K": 11.6, "600 K": 24.5, "1000 K": 36.0}, "isochoric_heat_capacity_J_per_K_mol_atoms": {"50 K": 0.8, "100 K": 3.9, "200 K": 10.5, "298 K": 15.1, "600 K": 21.3, "1000 K": 23.5}, "isochoric_specific_heat_at_298_K_J_per_g_K": 0.782, "mean_on_site_force_constant_N_per_m": {"Al": 398, "B": 661, "O": 348}, "rms_displacement_along_one_axis_at_298_K_Å": {"Al": 0.061, "B": 0.066, "O": 0.074}, "rms_displacement_along_one_axis_at_0_K_Å": {"Al": 0.042, "B": 0.05, "O": 0.052}, "rms_displacement_by_axis_at_298_K_Å": {"Al": {"a": 0.056, "b": 0.063, "c": 0.064}, "B": {"a": 0.059, "b": 0.07, "c": 0.069}, "O": {"a": 0.067, "b": 0.078, "c": 0.076}}}, "structure": {"cell": {"a": 5.678, "b": 14.997, "c": 7.698}, "sites": [["Al", "4a", 0, 0.0563, 0.0001], ["Al", "4a", 0, 0.2031, 0.3508], ["Al", "4a", 0, 0.2444, 0], ["Al", "8b", 0.248, 0.116, 0.6844], ["B", "4a", 0, 0.4847, 0.4623], ["O", "4a", 0, 0.0456, 0.6115], ["O", "4a", 0, 0.1478, 0.1473], ["O", "4a", 0, 0.1695, 0.8161], ["O", "4a", 0, 0.3088, 0.2489], ["O", "4a", 0, 0.4536, 0.0911], ["O", "8b", 0.2104, 0.4523, 0.398], ["O", "8b", 0.2428, 0.1903, 0.4843]], "relaxed_in": "r²SCAN", "starting_structure": "a calculated one from the Materials Project"}, "ground_state": {"method": "r²SCAN", "program": "dft", "energy_above_hull_meV_per_atom": 0, "magnetic_order": "none"}, "notes_on_the_results": {"notes": ["The zone's boundary is listed only where a wave doubles the cell. The softest mode there has 59% of its kinetic energy on O and 37% on Al. O moves furthest."]}, "run_times": {"this_property": ["r²SCAN single point (30 atoms, 48 k-points): 39 s on 4 vCPUs (AMD EPYC).", "r²SCAN single point, 225 runs: from 7 s (30 atoms, 48 k-points) to 46 s (60 atoms, 24 k-points) on 16 vCPUs (AMD EPYC), summing to 72 min.", "r²SCAN DFPT permittivity and Born charges with their ground state (30 atoms, 36 k-points, further k-points of its own for the field's response): 16 s on 16 vCPUs (AMD EPYC).", "phonopy, phonon spectrum and thermal properties from given force constants (30 atoms): 13 s on 4 vCPUs (AMD EPYC).", "phonopy, phonon density of states from given force constants (30 atoms): 6 s on 4 vCPUs (AMD EPYC).", "phonopy, phonon dispersion from given force constants (30 atoms): 3 s on 4 vCPUs (AMD EPYC).", "Together these used 19 vCPU-hours."]}}